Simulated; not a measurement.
{"formula": "NiAlSn", "space_group": "F-43m", "property": "orbital make-up of the electronic states", "method": {"name": "r²SCAN, with Löwdin's projections of the states", "program": "our DFT code", "known_error": "In our tests on 61 crystals, our DFT code and VASP agreed within 0.05 eV on a centre and 1 point on a share nine times in ten, but another choice of orbitals often changes a share by 10 to 60% of itself, and typically moves a centre by 0.1 eV, or by 0.3 for an early metal's d and 0.7 for a metal's p."}, "notes": ["Our DFT code projects the states on free atoms' orbitals, made orthogonal by Löwdin's method, and our own script averages over energy, so counts and shares are approximate.", "A shell's centre is the mean energy of the middle 80% of its filled states, over all its element's atoms, and its marks are the means around their 10% and 90% points. Its count includes its share of the bonds, so a formally empty shell has one too.", "Energies are from the Fermi level, and states are counted down to −12 eV, or −17 for Al 3p, Sn 5s and Sn 5p. A shell may have gaps between its marks, so its centre is a mean and needn't be a level. Weight in a distant band can pull a mark far out, and the centre too.", "Densities of states are of both spins, and are converged to about 5%, except beside narrow peaks and in dips. Those at the Fermi level are averaged over about 0.1 eV, so beside a steep edge they take in its tail.", "The rest of the states lies in shells that aren't named, such as most elements' outer s, or in no orbital, as between the atoms. Most metals' empty p shells aren't projected on, so their neighbours' counts and shares take in part of that weight.", "These states are calculated without spin–orbit coupling, which would split Sn 5p.", "The remaining notes are on the crystal's structure and ground state.", "r²SCAN puts grey tin, the reference for Sn, about 0.1 eV per atom too far below white tin, the metal (against the real difference in Mehl et al., arXiv:2010.07168). So a metal's formation energy can be about 0.1 eV too high for each Sn atom, as our fit to measured intermetallics also finds, with a wide scatter. That changes its energy above the hull only where elemental Sn is a competing phase."], "structure": {"cell": {"a": 5.893}, "sites": [["Ni", "4a", 0, 0, 0], ["Al", "4c", 0.25, 0.25, 0.25], ["Sn", "4d", 0.75, 0.75, 0.75]], "relaxed_in": "r²SCAN", "starting_structure": "a calculated one from the Open Quantum Materials Database"}, "values": {"filled_shells": {"Ni 3d": {"electrons_per_atom": 8.9, "centre_eV": -2.29, "lower_mark_eV": -3.6, "upper_mark_eV": -1.3}, "Al 3p": {"electrons_per_atom": 2.1, "centre_eV": -4.06, "lower_mark_eV": -9.2, "upper_mark_eV": -0.8}, "Sn 5s": {"electrons_per_atom": 1.3, "centre_eV": -7.97, "lower_mark_eV": -10.3, "upper_mark_eV": -3.6}, "Sn 5p": {"electrons_per_atom": 2.8, "centre_eV": -3.63, "lower_mark_eV": -6.9, "upper_mark_eV": -0.7}}, "states_at_the_fermi_level_per_eV_per_atom": 0.32, "mean_states_per_eV_per_atom_in_ranges_from_the_fermi_level": {"−1.5 to 0 eV": 0.55, "−0.3 to 0 eV": 0.36, "0 to 0.3 eV": 0.31, "0 to 1.5 eV": 0.23}, "shares_at_the_fermi_level_percent": {"Sn 5p": 36, "Ni 3d": 25, "Al 3p": 24, "Sn 5s": 3, "the rest": 11}, "states_at_the_fermi_level_per_eV_per_atom_of_its_element": {"Ni 3d": 0.25, "Al 3p": 0.23, "Sn 5s": 0.032, "Sn 5p": 0.35}}, "ground_state": {"method": "r²SCAN", "program": "our DFT code", "energy_above_hull_meV_per_atom": 103, "magnetic_order": "none"}, "notes_on_the_results": {"notes": ["Within 1.5 eV of the Fermi level the density of states, per eV and atom and averaged over about 0.1 eV, is highest (0.81) at −1.30 eV. Within 1.5 eV of the Fermi level it is lowest (0.17) at +0.75 eV."]}, "run_times": {"this_property": ["Our DFT code, r²SCAN single point with density of states (3 atoms, 10×10×10 k-mesh, 19×19×19 k-mesh for the density of states): 19 s on 4 vCPUs (Intel Xeon)."]}}